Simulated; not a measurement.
{"formula": "Sr4BiO6", "space_group": "R-3c", "property": "magnetic ground state among collinear orders", "method": {"name": "r²SCAN", "program": "dft", "known_error": "On insulators without a U in our tests, it told rightly whether a magnet has a net moment or is an antiferromagnet in 124 of 135, missed measured ordered moments by 0.4 μB on average, and gave an order to 9 of 22 that really have none. Its competing phases and elements may have used any of our builds. Put on one zero, their energies agreed within 0.13 meV per atom in nine of ten, but about one magnetic run in fifty ended in another state."}, "notes": ["The moments are spins alone, and a site's is that within a sphere whose radius is about 0.4 of its atom's shortest bond.", "A label such as Sr2 counts that element's sites, in the structure's order.", "The values leave out spin–orbit coupling.", "The ground state's band edges weren't searched for again with spin–orbit coupling, so its gap with that may be too wide. The ground state's two gaps alone don't show whether spin–orbit coupling has inverted the bands."], "caution": "Some of these results are doubtful; see the notes after them.", "structure": {"cell": {"a": 10.137, "c": 12.242}, "sites": [["Sr", "6a", 0, 0, 0.25], ["Sr", "18e", 0.3562, 0, 0.25], ["Bi", "6b", 0, 0, 0], ["O", "36f", 0.0323, 0.1936, 0.3924]], "relaxed_in": "r²SCAN", "starting_structure": "a calculated one from the Alexandria database"}, "values": {"magnetic_order": "antiferromagnetic", "kind_of_order_is_decided_in_this_method": true, "net_moment_μB_per_formula_unit": 0.0, "site_moments_μB": {"Sr2": [0.01, -0.01, 0.0], "Bi": [0.11, -0.11], "O": [0.12, -0.12]}, "list_of_orders": [{"order": "the ground state's order (spins opposed in half of the O–O pairs at 3.08 Å, all at 3.13 Å and none at 3.15 Å)", "energy_meV_per_magnetic_atom": -3.0}, {"order": "spins opposed in 2/3 of the O–O pairs at 3.08 Å, 2/3 at 3.13 Å and none at 3.15 Å", "energy_meV_per_magnetic_atom": -2.0}, {"order": "spins opposed in 1/3 of the O–O pairs at 3.08 Å, 2/3 at 3.13 Å and none at 3.15 Å", "energy_meV_per_magnetic_atom": -1.7}, {"order": "spins opposed in all of the O–O pairs at 3.08 Å, none at 3.13 Å and none at 3.15 Å", "energy_meV_per_magnetic_atom": -1.1}, {"order": "parallel spins", "energy_meV_per_magnetic_atom": 0}]}, "ground_state": {"method": "r²SCAN", "program": "dft", "energy_above_hull_meV_per_atom": 92}, "notes_on_the_results": {"notes": ["By their coarse meshes of k-points, the list's energies can be several meV off.", "Spins are parallel out to 2.25 Å, and opposed in half of the O–O pairs at 3.08 Å and in all at 3.13 Å. Each spin is spread over several atoms or lies between them. The spin density's absolute value adds up to 1.06 μB per formula unit, and the moments within atomic spheres, without their signs, to 0.84. The state that counts as parallel spins has a net moment of 0.92 μB per formula unit.", "This is the lowest state found from seven collinear starts. The list's distances and energies, per Bi or O atom, are from rougher runs with fewer k-points, on the structure relaxed from parallel spins. With the full k-points, and relaxed only where that promised a gain, this state lies 2.6 meV per Bi or O atom below parallel spins. Relaxing this order promised next to no gain, so its structure is the one to which the parallel start relaxed. The list leaves out the starts that lost their opposed spins, or that were compared only on other k-points, and some higher states. In the list, the state at 0 is a metal.", "In r²SCAN, a gap as narrow as this crystal's is often half the real one, or less.", "By the formula's charges, its Bi has a partly filled s shell, so in the real crystal those ions may split into two valences, and have no moments. In our tests the lowest forms of BaBiO₃, SrBiO₃ and BiO₂ had two Bi sites and no moments."]}}